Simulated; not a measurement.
{"formula": "GdPd2Si", "space_group": "Pnma", "property": "orbital make-up of the electronic states", "method": {"name": "r²SCAN, with Löwdin's projections of the states", "program": "our DFT code", "known_error": "In our tests on 61 crystals, our DFT code and VASP agreed within 0.05 eV on a centre and 1 point on a share nine times in ten, but another choice of orbitals often changes a share by 10 to 60% of itself, and typically moves a centre by 0.1 eV, or by 0.3 for an early metal's d and 0.7 for a metal's p."}, "notes": ["Our DFT code projects the states on free atoms' orbitals, made orthogonal by Löwdin's method, and our own script averages over energy, so counts and shares are approximate.", "A shell's centre is the mean energy of the middle 80% of its filled states, over all its element's atoms, and its marks are the means around their 10% and 90% points. Its count includes its share of the bonds, so a formally empty shell has one too.", "r²SCAN puts Gd's filled 4f states about 3 eV too high, and its empty ones too low.", "Energies are from the Fermi level, and states are counted down to −12 eV, or −17 for Gd 5d and Si 3p. A shell may have gaps between its marks, so its centre is a mean and needn't be a level. Weight in a distant band can pull a mark far out, and the centre too.", "Densities of states are of both spins, and are converged to about 5%, except beside narrow peaks and in dips. Those at the Fermi level are averaged over about 0.1 eV, so beside a steep edge they take in its tail.", "The rest of the states lies in shells that aren't named, such as most elements' outer s, or in no orbital, as between the atoms. Most metals' empty p shells aren't projected on, so their neighbours' counts and shares take in part of that weight.", "The d shell of Gd is wide enough to take in part of the neighbours' states, so its weight in the filled states and at the Fermi level can be too high.", "These states are calculated without spin–orbit coupling, which would split Gd 4f.", "The remaining notes are on the crystal's structure and ground state.", "r²SCAN can choose the wrong magnetic order in a metal."], "caution": "The crystal's structure or ground state is in some doubt; see the notes after the results.", "structure": {"cell": {"a": 7.427, "b": 6.907, "c": 5.554}, "sites": [["Gd", "4c", 0.0312, 0.25, 0.1439], ["Pd", "8d", 0.1752, 0.0519, 0.5939], ["Si", "4c", 0.3766, 0.25, 0.8539]], "relaxed_in": "r²SCAN", "starting_structure": "a calculated one from the Open Quantum Materials Database"}, "values": {"filled_shells": {"Gd 5d": {"electrons_per_atom": 2.1, "centre_eV": -2.91, "lower_mark_eV": -6.8, "upper_mark_eV": -0.5}, "Gd 4f": {"electrons_per_atom": 7.1, "centre_eV": -5.42, "lower_mark_eV": -5.5, "upper_mark_eV": -5.3}, "Pd 4d": {"electrons_per_atom": 9.2, "centre_eV": -3.69, "lower_mark_eV": -5.3, "upper_mark_eV": -2.2}, "Si 3p": {"electrons_per_atom": 3.0, "centre_eV": -3.5, "lower_mark_eV": -5.9, "upper_mark_eV": -0.7}}, "states_at_the_fermi_level_per_eV_per_atom": 0.4, "mean_states_per_eV_per_atom_in_ranges_from_the_fermi_level": {"−1.5 to 0 eV": 0.44, "−0.3 to 0 eV": 0.34, "0 to 0.3 eV": 0.41, "0 to 1.5 eV": 0.5}, "shares_at_the_fermi_level_percent": {"Gd 5d": 35, "Si 3p": 24, "Pd 4d": 23, "Gd 4f": 1, "the rest": 17}, "states_at_the_fermi_level_per_eV_per_atom_of_its_element": {"Gd 5d": 0.56, "Gd 4f": 0.023, "Pd 4d": 0.18, "Si 3p": 0.38}}, "ground_state": {"method": "r²SCAN", "program": "our DFT code", "energy_above_hull_meV_per_atom": 0, "magnetic_order": "ferromagnetic", "kind_of_order_is_decided_in_this_method": false}, "notes_on_the_results": {"notes": ["Within 1.5 eV of the Fermi level the density of states, per eV and atom and averaged over about 0.1 eV, is highest (1.31) at the upper end of that range. Within 1.5 eV of the Fermi level it is lowest (0.31) at −0.20 eV.", "The remaining notes are on the crystal's structure and ground state.", "The magnetic order is undecided, since the lowest states are too close to rank with confidence."]}, "run_times": {"this_property": ["Our DFT code, r²SCAN single point with density of states (16 atoms, 175 k-points, 1,080-point k-mesh for the density of states, spin-polarised): 2.3 min on 16 vCPUs (AMD EPYC)."]}}